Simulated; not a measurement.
{"formula": "Sr2TiO4", "space_group": "I4/mmm", "property": "barrier to an ion's migration", "of": {"ion": "Sr", "charge": 2, "mechanism": "vacancy", "path": "the easiest that leads in all three directions"}, "method": {"name": "r²SCAN in a supercell, on paths from nudged elastic bands in the learned potential PET-MAD", "program": "The DFT code, with UPET 0.3.1 and ASE 3.30 for the paths", "known_error": "For doubly charged ions in crystals without moments we have compared only four barriers with measurements, which plain r²SCAN missed by 0.1 to 0.3 eV, three of them too low; the highest of those barriers is about 2.7 eV."}, "notes": ["The barrier is the least energy, above the lowest form of one isolated vacancy, at which the hops that were found join into one network in three directions. The energy to make the vacancy, its binding to other defects, and zero-point motion are left out.", "The supercell has 63 atoms and repeats every 10.4 Å, with the crystal's lattice held. The vacancy is made by removing Sr²⁺, against a uniform background charge, so no polaron goes with it.", "The potential's own values and the size corrections come from structures that the learned potential PET-MAD relaxed and DFT didn't. The potential was trained on r²SCAN, and has no notion of charge.", "Each energy has its own size correction, for the strain between the defect and its periodic copies, which the potential finds in a cell of 252 atoms. By a sum over point charges, the charge's interaction with its copies makes the barrier too high by about 0.8 eV divided by the static permittivity, which wasn't calculated.", "Fixed settings of the search for hops, unless a run says otherwise: BFGS relaxes the defect's forms to 0.015 eV/Å or for 150 steps, whichever comes first. A band starts with 5 to 9 images between its ends, and has springs of 1 eV/Å² and the improved tangent. FIRE moves it to 0.3 eV/Å or for 25 steps, and then, with its top image climbing and looser limits for the others, to 0.04 eV/Å or for 80 steps. A band that passes a resting place is split there. A top image that hasn't settled is then moved on its own, by BFGS. A hop is given up if its ends relax to other places, if over 0.12 eV/Å is left on its top image, or if an atom jumps over 2.2 Å between images. In a larger cell BFGS relaxes each form and saddle to 0.01 eV/Å or for 110 steps, with a saddle kept from moving along its band. Any band still running 120 minutes into the search is stopped, and so is any relaxation at 180 minutes.", "Fixed settings of DFT's correction of a hop: it takes up to 10 quasi-Newton steps, which start from the potential's force constants and move no atom over 0.2 Å. They end once the next is predicted to change the energy by under 0.02 eV, or 0.06 after the last that is allowed, and that change is added. A saddle whose first forces reach 0.15 eV/Å (rms) is also tested by a step off it, if any step is left.", "The remaining notes are on the crystal's structure and ground state.", "The gap in r²SCAN is typically 20 to 30% too narrow, by our tests."], "caution": "Some of these results are doubtful; see the notes after them.", "structure": {"cell": {"a": 3.889, "c": 12.584}, "sites": [["Sr", "4e", 0, 0, 0.3547], ["Ti", "2a", 0, 0, 0], ["O", "4c", 0, 0.5, 0], ["O", "4e", 0, 0, 0.1579]], "relaxed_in": "r²SCAN", "starting_structure": "a measured one from the Crystallography Open Database"}, "values": {"barrier_in_all_three_directions_eV": 4.4, "hops_calculated_in_DFT": [{"between": "two Sr sites", "length_Å": 3.66, "direction": "along c", "saddle_above_the_lowest_form_eV": 4.4}], "neighbours_of_the_moving_ion": {"at_the_limiting_saddle": "4 O at 2.24 to 2.27 Å and 4 Ti at 2.88 to 2.96 Å", "nearest_other_atom_there": "O at 3.35 Å", "nearest_O_there_had_they_not_moved": "1.85 to 2.05 Å", "nearest_O_when_it_is_on_its_lattice_site": "9 at 2.48 to 2.75 Å"}, "size_correction_in_the_barrier_eV": -0.07, "by_the_learned_potential_alone": {"barrier_in_all_three_directions_eV": 4.59, "energies_along_the_limiting_hop_without_size_correction_eV": [0.0, 0.6, 2.13, 3.89, 4.67, 3.67, 1.93, 0.56, 0.03], "limiting_hop_bows_by_Å": 0.1}}, "ground_state": {"method": "r²SCAN", "program": "dft", "energy_above_hull_meV_per_atom": 0, "magnetic_order": "none"}, "notes_on_the_results": {"notes": ["For the vacancy, DFT's energy is that of a structure which the potential relaxed and DFT didn't, since DFT's forces on it were already small. The path also needs 1 other kind of hop, with a lower saddle, which this calculation left to the potential.", "On the potential's vacancy and saddle, r²SCAN found forces of 0.08 eV/Å (rms). Relaxing the saddle in r²SCAN moved atoms by up to 0.05 Å. That took 1 step for the saddle.", "The easiest path, which crosses the crystal in the ab plane, takes 1.81 eV, by a calculation that rests partly on structures which only the potential relaxed.", "The potential's own barrier is rough, as any over 3 eV is, since a potential learns few cells that are so squeezed.", "In the supercell the potential has 1.79 eV for the saddle that limits its own easiest path, and on the same structures, with no atom moved, a second potential, PET-OMat, has 1.71 eV.", "The search follows a limited number of forms and hops, and can miss a lower path. Of 5 candidate hops, 3 were followed to a saddle.", "The remaining notes are on the crystal's structure and ground state.", "Learned potentials relaxed some other structures of this formula and put them higher, and DFT didn't calculate them, so one may still be lower."]}, "run_times": {"this_property": ["The learned potential PET-MAD, relaxations and nudged elastic bands for a vacancy's hops (62 atoms, at least 3 paths, minima and saddles relaxed again with 251 atoms): 2.0 min on 16 vCPUs (Intel Xeon).", "The learned potential PET-MAD, finite-difference Hessian to precondition DFT's steps, 2 runs (62 atoms): 57 to 65 s each on 4 vCPUs (AMD EPYC).", "r²SCAN single point, 3 runs (62 atoms, 1 k-point, charged cell): 12 to 24 s each on 4 vCPUs (AMD EPYC), summing to 52 s.", "Together these used 44 vCPU-minutes."]}}